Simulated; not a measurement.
{"formula": "NiAs", "space_group": "P-6m2", "property": "Bader charges", "method": {"name": "r²SCAN, with Bader's analysis of the density", "program": "our DFT code", "known_error": "In our tests on over 100 crystals, our DFT code's and VASP's mean charges of an element differed by 0.01 e in the median, and by about 0.3 e at most, in perchlorates, where our DFT code's match a calculation with all the electrons."}, "notes": ["A Bader charge is not an oxidation state: in a salt it's usually smaller, and in an alloy it also counts how the atoms share the space.", "Our own script averages the atoms' charges, and gives any maximum of the density on a bond between two like atoms of a non-metal or metalloid to those atoms.", "Electrons between the atoms, as in an electride, count as an atom's unless the density has a maximum there."], "caution": "The crystal's structure or ground state is in some doubt; see the notes after the results.", "values": {"mean_charges_e": {"Ni": 0.15, "As": -0.15}, "mean_basin_volumes_Å3": {"Ni": 11.3, "As": 17.4}}, "structure": {"cell": {"a": 3.612, "c": 7.601}, "sites": [["Ni", "1a", 0, 0, 0], ["Ni", "2g", 0, 0, 0.3339], ["As", "1d", "1/3", "2/3", 0.5], ["As", "2i", "2/3", "1/3", 0.1733]], "relaxed_in": "r²SCAN", "starting_structure": "a calculated one from the Alexandria database"}, "ground_state": {"method": "r²SCAN", "program": "our DFT code", "energy_above_hull_meV_per_atom": 81, "magnetic_order": "none"}, "notes_on_the_results": {"notes": ["The remaining notes are on the crystal's structure and ground state.", "Another structure of this formula, one from the Materials Project in space group P6_3/mmc, lies 74 meV per atom below the crystal."]}, "run_times": {"this_property": ["Our DFT code, r²SCAN single point with Bader charges (6 atoms, 1,372 k-points): 13 s on 4 vCPUs (AMD EPYC)."]}}